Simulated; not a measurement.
{"property": "formation energy and charge levels of a defect in a 2D semiconductor or insulator", "host": "monolayer WSe₂ (2H)", "formula": "WSe2", "defect": "Na on a site of W", "symbol": "Na_W", "series": ["Atoms on a site of W, in monolayer WSe₂, with what is put in changing", "Monolayers with Na on the site of a cation, with the host changing"], "method": "Plane-wave PAW DFT in our DFT code, on a free-standing monolayer that repeats only in its plane, with no symmetry and no vibrations. r²SCAN+rVV10 made 66 rough relaxations in a cell of 48 sites at one k-point, from different sites, remade bonds, random moves and net spins, and from the lowest neutral shapes among 120 relaxations in the learned potential PET-MAD and in another. r²SCAN+rVV10 relaxed the lowest few at each charge in the main cell of 108 sites at Γ, and HSE06, which has no dispersion here, relaxed the lowest few of those, and each charge's shape at the next. r²SCAN+rVV10 also tried HSE06's lowest. rev-vdW-DF2 relaxed only r²SCAN+rVV10's lowest, or failing that HSE06's. Each of these three functionals has its own lattice, which is held. Forces were brought under 0.025 eV/Å. The charges from −2 to +2 were tried. The screened hybrid is a single point on HSE06's structure. It is r²SCAN with a share of exact exchange that follows the sheet's calculated screening, from 6% at short range to 100% at long range. Spin–orbit coupling is only in the values that name it, which are single points with any moment along the normal. Each listed charge's lowest state in the main cell was tested by our DFT code's search for lower electronic states. A charged cell is corrected to a lone defect by our own form of the dielectric-slab correction (after Komsa and others, Phys. Rev. X 4, 031044), with r²SCAN+rVV10's static polarisabilities and the far atoms' potentials.", "lab_check_and_known_error": "This kind missed its lab check for levels, sites and ionisation energies, and passed it for the type of doping. The levels were measured by tunnelling in Mo and W dichalcogenides on substrates, while these sheets are free, and are themselves uncertain by 0.1 to 0.35 eV. With spin–orbit shifts added, HSE06's one-electron levels missed 21 measured depths by 0.30 eV on average (14% of the gap, against a mark of 10%), mostly by being shallower, and ordered 87% of clearly different pairs rightly. Its charge transition levels missed 12 by 0.29 eV (15%), the screened hybrid's by 0.27 (14%), and both ordered only 55% rightly. HSE06 had the measured type of doping in 24 of 26 cases, and the site, shape or spin in 10 of 14, some of them measured on thicker crystals, and two hosts' ionisation energies missed by 3% on average. Before doubtful measurements were set aside those were 25 of 29, 10 of 15 and, for three hosts, 6%. No formation energy was checked against a measurement. In r²SCAN+rVV10, and mostly in Mo and W dichalcogenides, a cell about twice as large moved formation energies and levels by 0.02 eV on average (under 1% of the mean energy or gap), though a shallow carrier's can move by 0.2. In that functional VASP repeated 49 formation energies to 0.02 eV on average (0.7% of their mean size), and 99 levels to under 0.01 eV (0.3% of the gap). In 59 cases from across this kind, a search with three times the starts found an HSE06 state that was over 0.1 eV lower (4% of a typical gap) at 10 of 195 charges, by up to 0.85 eV, though at none in a Mo or W dichalcogenide.", "definitions": "A defect counts as named while its guests stay near their sites and no other atom leaves its own by most of a bond. Other defects of the same atoms, such as swaps, weren't searched in full. Charge transition levels are thermodynamic, between the lowest shapes and spins found at each charge, and include the weakly screened energy of charging a sheet in vacuum. Of the band gaps, only the screened hybrid's and G₀W₀'s have that energy too, so a level just beyond another method's edge (a negative depth) can be inside a free sheet's gap. The screened hybrid's depths can be a few tenths of an eV too large, as its gap is mostly wider than G₀W₀'s and lacks spin–orbit coupling. A substrate or a dielectric would narrow the gap, and make donors and acceptors shallower. A carrier spreads over the cell if its mean weight on the outer half of the atoms is over 60% of that on all. A charge that is only such a carrier isn't counted, and a method that doesn't hold a charge has no value for its levels. A defect that is positive at mid-gap acts as a donor, and one that is negative as an acceptor, while a neutral one may still be a deep trap. There two charges are given where a level lies within 0.1 eV, and a neutral defect's spread carrier counts as given up. The screening length is 2π times the in-plane polarisability. One-electron levels are Kohn–Sham eigenvalues above that method's valence band, aligned by the far atoms with no charge correction. They're among the ten bands on either side of the last filled one, less those that spread over the cell. Without spin or spin–orbit coupling each holds two electrons. HSE06's solid reservoirs have r²SCAN+rVV10's cells, which are scaled to its own minimum unless they hold layers, chains or molecules. In a limit that is rich in one of the host's elements, the monolayer sets the other's, and no further compound is considered. A method in which the monolayer is unstable against its elements has no such limits. Heights count from the bent sheet, and nearest atoms are in Å from the defect's middle, with z along the normal. Moments are Hirshfeld's. A small v is a vacancy.", "notes": ["Na_W(-1) has another spin within 0.05 eV in HSE06, so its spin is undecided.", "Na_W(-1) ended with other moments in r²SCAN+rVV10 with spin–orbit coupling than it started with.", "Na_W(-2) has another spin within 0.05 eV in HSE06, so its spin is undecided.", "At the charge +2, r²SCAN+rVV10 didn't hold a further hole at the defect.", "In HSE06 the charge -2 is stable over less than 0.15 eV, which is within the method's error."], "host_values": {"lattice_constants_Å": {"HSE06": [3.287], "r²SCAN+rVV10": [3.299], "rev-vdW-DF2": [3.304]}, "bonds_in_HSE06_Å": {"W–Se": [2.52]}, "band_gap_eV": {"HSE06": 2.08, "screened hybrid": 2.58, "r²SCAN+rVV10": 1.7, "rev-vdW-DF2": 1.6, "r²SCAN+rVV10 with spin–orbit coupling": 1.41, "G₀W₀ from r²SCAN, on HSE06's structure": 2.35}, "valence_band_from_the_vacuum_eV": {"HSE06": -5.47, "screened hybrid": -5.77, "r²SCAN+rVV10": -5.34, "rev-vdW-DF2": -5.31, "r²SCAN+rVV10 with spin–orbit coupling": -5.09}, "static_screening_length_in_r²SCAN+rVV10_Å": 44.1, "formation_energy_eV_per_formula_unit": {"HSE06": -1.94, "r²SCAN+rVV10": -1.62, "rev-vdW-DF2": -1.48}}, "formation_energy_when_neutral_eV": {"from bcc Na and bcc W": {"HSE06": 4.58, "r²SCAN+rVV10": 3.83, "rev-vdW-DF2": 3.87}, "on the two limits": "They are lower bounds, since a guest's own compounds with the host's elements may form first, which can raise them by several eV.", "W-rich, with Na from bcc Na": {"HSE06": 4.58, "r²SCAN+rVV10": 3.83, "rev-vdW-DF2": 3.87}, "Se-rich, with Na from bcc Na": {"HSE06": 2.63, "r²SCAN+rVV10": 2.21, "rev-vdW-DF2": 2.39}}, "charge_with_the_Fermi_level_at_mid_gap": {"HSE06": "0 or -1", "screened hybrid": "0 or -1", "r²SCAN+rVV10": "0 or -1", "rev-vdW-DF2": "0 or -1"}, "charges_stable_within_the_gap": {"HSE06": [1, 0, -1, -2], "screened hybrid": [1, 0, -1, -2]}, "charge_transition_levels": [{"transition": "(+1/0)", "from_the_vacuum_eV": {"HSE06": -5.32, "screened hybrid": -5.34, "r²SCAN+rVV10": -5.32, "rev-vdW-DF2": -5.32, "r²SCAN+rVV10 with spin–orbit coupling": -5.31}, "above_the_valence_band_eV": {"HSE06": 0.16, "screened hybrid": 0.43, "r²SCAN+rVV10": 0.02, "rev-vdW-DF2": -0.01, "r²SCAN+rVV10 with spin–orbit coupling": -0.23}, "below_the_conduction_band_eV": {"HSE06": 1.92, "screened hybrid": 2.15, "r²SCAN+rVV10": 1.68, "rev-vdW-DF2": 1.61, "r²SCAN+rVV10 with spin–orbit coupling": 1.64}}, {"transition": "(0/-1)", "from_the_vacuum_eV": {"HSE06": -4.47, "screened hybrid": -4.5, "r²SCAN+rVV10": -4.51, "rev-vdW-DF2": -4.5, "r²SCAN+rVV10 with spin–orbit coupling": -4.44}, "above_the_valence_band_eV": {"HSE06": 1.0, "screened hybrid": 1.27, "r²SCAN+rVV10": 0.84, "rev-vdW-DF2": 0.81, "r²SCAN+rVV10 with spin–orbit coupling": 0.65}, "below_the_conduction_band_eV": {"HSE06": 1.07, "screened hybrid": 1.31, "r²SCAN+rVV10": 0.86, "rev-vdW-DF2": 0.79, "r²SCAN+rVV10 with spin–orbit coupling": 0.76}}, {"transition": "(-1/-2)", "from_the_vacuum_eV": {"HSE06": -3.52, "screened hybrid": -3.54, "r²SCAN+rVV10": -3.53, "rev-vdW-DF2": -3.58, "r²SCAN+rVV10 with spin–orbit coupling": -3.51}, "above_the_valence_band_eV": {"HSE06": 1.96, "screened hybrid": 2.23, "r²SCAN+rVV10": 1.82, "rev-vdW-DF2": 1.73, "r²SCAN+rVV10 with spin–orbit coupling": 1.57}, "below_the_conduction_band_eV": {"HSE06": 0.12, "screened hybrid": 0.35, "r²SCAN+rVV10": -0.11, "rev-vdW-DF2": -0.13, "r²SCAN+rVV10 with spin–orbit coupling": -0.16}}], "agreement_of_the_methods": "HSE06, r²SCAN+rVV10 and rev-vdW-DF2 agree on the sign of the formation energy from the elements, and span 0.75 eV, or 16% of the largest. HSE06, screened hybrid, r²SCAN+rVV10 and rev-vdW-DF2 agree on its charge at mid-gap, though a level lies close to there. From the vacuum, the 4 functionals' (+1/0) levels span 0.02 eV, or 1% of HSE06's gap. From the vacuum, the 4 functionals' (0/-1) levels span 0.04 eV, or 2% of HSE06's gap. From the vacuum, the 4 functionals' (-1/-2) levels span 0.06 eV, or 3% of HSE06's gap.", "states": [{"charge": 1, "method": "HSE06", "net_spin_μB": 0, "structure": "One Na lies on a site of W, with 6 Se at 2.71 Å and 6 W at 3.42 Å.", "Bader_charges_e": ["Na +0.80"], "one_electron_levels_in_the_gap_eV": {"HSE06": ["0.72 (×2): empty, 64% on W, 33% on Se", "1.14: empty, 57% on W, 40% on Se", "1.90: empty, 73% on W, 26% on Se"], "r²SCAN+rVV10 with spin–orbit coupling": ["0.11 (×2): empty", "0.32 (×2): empty", "0.55 (×2): empty", "1.27 (×2): empty"]}, "charge_correction_eV": 0.68, "nearest_atoms": ["Na 0.00 0.00 0.00", "Se -1.83 -1.06 1.69", "Se -1.84 -1.06 -1.69", "Se 0.00 2.12 1.69", "Se 0.00 2.12 -1.69", "Se 1.83 -1.06 1.69", "Se 1.83 -1.06 -1.69", "W 1.62 3.00 0.00", "W 3.41 -0.09 0.00", "W -3.41 -0.09 0.00", "W -1.63 3.00 0.00", "W 1.79 -2.91 0.00", "W -1.79 -2.91 0.00"], "next_states_found": [{"higher_by_eV": {"HSE06": 0.47}, "net_spin_μB": 2, "structure": "One Na lies 0.10 Å sideways from a site of W, with 6 Se at 2.69 (×4) and 2.70 (×2) Å and 6 W at 3.35 (×2), 3.38 (×2) and 3.51 (×2) Å."}]}, {"charge": 0, "method": "HSE06", "net_spin_μB": 1, "structure": "One Na lies on a site of W, with 6 Se at 2.70 (×4) and 2.72 (×2) Å and 6 W at 3.38 (×2) and 3.41 (×4) Å.", "largest_moments_μB": ["W 0.31", "W 0.30", "W 0.12", "W 0.11"], "Bader_charges_e": ["Na +0.80"], "one_electron_levels_in_the_gap_eV": {"HSE06": ["0.28: up, filled, 64% on W, 34% on Se", "0.86: up, empty, 62% on W, 36% on Se", "1.12: up, empty, 56% on W, 41% on Se", "1.91: up, empty, 73% on W, 27% on Se", "0.90: down, empty, 63% on W, 35% on Se", "1.01: down, empty, 64% on W, 33% on Se", "1.41: down, empty, 59% on W, 39% on Se"], "r²SCAN+rVV10 with spin–orbit coupling": ["0.06: filled", "0.35 (×2): empty", "0.53: empty", "0.56: empty", "0.78: empty", "1.29: empty"]}, "nearest_atoms": ["Na 0.00 0.00 0.00", "Se -1.81 -1.06 -1.68", "Se -1.81 -1.06 1.69", "Se 1.81 -1.07 -1.69", "Se 1.81 -1.07 1.69", "Se 0.00 2.13 1.69", "Se 0.00 2.13 -1.69", "W 3.38 -0.13 0.00", "W -3.38 -0.13 0.00", "W -1.72 -2.93 0.00", "W 1.72 -2.94 0.00", "W 1.62 3.00 0.00", "W -1.63 3.00 0.00"], "next_states_found": [{"higher_by_eV": {"HSE06": 0.45}, "net_spin_μB": 3, "structure": "One Na lies 0.09 Å sideways from a site of W, with 6 Se at 2.67 (×4) and 2.70 (×2) Å and 6 W at 3.31 (×2), 3.41, 3.45 (×2) and 3.48 Å."}]}, {"charge": -1, "method": "HSE06", "net_spin_μB": 2, "structure": "One Na lies on a site of W, with 6 Se at 2.70 Å and 6 W at 3.40 Å.", "largest_moments_μB": ["W 0.31", "W 0.31", "W 0.27", "W 0.26", "W 0.24", "W 0.24"], "Bader_charges_e": ["Na +0.81"], "one_electron_levels_in_the_gap_eV": {"HSE06": ["0.49 (×2): up, filled, 62% on W, 36% on Se", "1.07: up, empty, 54% on W, 43% on Se", "1.86: up, empty, 73% on W, 27% on Se", "0.01: down, filled, 86% on Se, 11% on W", "1.25 (×2): down, empty, 64% on W, 34% on Se", "1.65: down, empty, 59% on W, 38% on Se"], "r²SCAN+rVV10 with spin–orbit coupling": ["0.28 (×2): filled", "0.59 (×2): empty", "0.82 (×2): empty"]}, "charge_correction_eV": 0.78, "nearest_atoms": ["Na 0.00 0.00 0.00", "Se 1.83 -1.05 1.69", "Se 1.83 -1.05 -1.69", "Se 0.00 2.11 1.69", "Se -1.83 -1.06 -1.69", "Se 0.00 2.11 -1.69", "Se -1.83 -1.06 1.69", "W 1.76 -2.90 0.00", "W 3.39 -0.08 0.00", "W -3.39 -0.09 0.00", "W -1.62 2.99 0.00", "W -1.77 -2.90 0.00", "W 1.63 2.98 0.00"], "next_states_found": [{"higher_by_eV": {"HSE06": 0.01}, "net_spin_μB": 0, "structure": "One Na lies on a site of W, with 6 Se at 2.70 Å and 6 W at 3.39 (×4) and 3.41 (×2) Å. Its moments are opposed (a broken-symmetry state), so this isn't a true gap between multiplets."}]}, {"charge": -2, "method": "HSE06", "net_spin_μB": 1, "structure": "One Na lies on a site of W, with 6 Se at 2.69 Å and 6 W at 3.38 (×4) and 3.40 (×2) Å.", "largest_moments_μB": ["W 0.35", "W 0.34", "W 0.34", "W 0.34", "W -0.30", "W -0.29"], "Bader_charges_e": ["Na +0.81"], "one_electron_levels_in_the_gap_eV": {"HSE06": ["0.14: up, filled, 86% on Se, 11% on W", "0.19: up, filled, 86% on Se, 10% on W", "0.62: up, filled, 58% on W, 40% on Se", "0.71: up, filled, 59% on W, 38% on Se", "1.52: up, empty, 60% on W, 37% on Se", "0.19 (×2): down, filled, 86% on Se, 11% on W", "0.65: down, filled, 58% on W, 40% on Se", "1.46: down, empty, 64% on W, 34% on Se", "1.75: down, empty, 60% on W, 38% on Se"], "r²SCAN+rVV10 with spin–orbit coupling": ["0.01 (×2): filled", "0.36: filled", "0.44: filled", "0.55: filled", "0.86: empty", "0.90: empty", "1.09: empty"]}, "charge_correction_eV": 3.08, "nearest_atoms": ["Na 0.00 0.00 0.00", "Se -1.81 -1.07 -1.69", "Se 1.81 -1.07 -1.69", "Se -1.81 -1.07 1.69", "Se 1.81 -1.07 1.69", "Se 0.00 2.09 1.70", "Se 0.00 2.09 -1.70", "W -1.63 2.96 0.00", "W 1.63 2.96 0.00", "W 1.73 -2.93 0.00", "W -1.74 -2.93 0.00", "W 3.39 -0.11 0.00", "W -3.39 -0.11 0.00"], "next_states_found": [{"higher_by_eV": {"HSE06": 0.02}, "net_spin_μB": 3, "structure": "One Na lies on a site of W, with 6 Se at 2.69 Å and 6 W at 3.39 (×4) and 3.40 (×2) Å."}]}], "run_times": ["r²SCAN+rVV10 single point in our DFT code (48 atoms): 18 s on 4 vCPUs (AMD EPYC).", "r²SCAN+rVV10 rough relaxations of the search, up to eight in turn, in our DFT code, 22 runs (48 atoms): 44 to 3,351 s each on 4 vCPUs (AMD EPYC, Intel Xeon).", "relaxations with a learned potential, and not DFT (48 atoms): 11 s on one shared H100.", "relaxations with the learned potential PET-MAD, and not DFT (48 atoms): 95 s on 16 vCPUs (AMD EPYC).", "r²SCAN+rVV10 single point in our DFT code, 6 runs (108 atoms): 36 to 342 s each on 16 vCPUs (AMD EPYC, Intel Xeon).", "r²SCAN+rVV10 relaxation in our DFT code, 12 runs (108 atoms): 126 to 643 s each on 16 vCPUs (AMD EPYC, Intel Xeon).", "HSE06 single point in our DFT code (108 atoms): 14 s on one H200.", "HSE06 relaxation in our DFT code, 10 runs (108 atoms): 13 to 40 s each on one H100.", "HSE06 search for a lower electronic state in our DFT code, 4 runs (108 atoms): 45 to 67 s each on one H100.", "r²SCAN+rVV10 search for a lower electronic state in our DFT code, 5 runs (108 atoms): 339 to 1,016 s each on 16 vCPUs (AMD EPYC, Intel Xeon).", "screened hybrid single point in our DFT code (108 atoms): 24 s on one H100.", "screened hybrid single point with a search for a lower electronic state in our DFT code, 4 runs (108 atoms): 49 to 139 s each on one H100.", "rev-vdW-DF2 single point in our DFT code (108 atoms): 27 s on 16 vCPUs (AMD EPYC).", "rev-vdW-DF2 relaxation with a search for a lower electronic state in our DFT code, 4 runs (108 atoms): 257 to 424 s each on 16 vCPUs (AMD EPYC, Intel Xeon).", "r²SCAN+rVV10 spin–orbit single point in our DFT code (108 atoms): 14 s on one H100.", "r²SCAN+rVV10 spin–orbit single point with a search for a lower electronic state in our DFT code, 4 runs (108 atoms): 20 to 240 s each on one H100."]}